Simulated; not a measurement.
{"formula": "Sr2GeAsP", "space_group": "P2_1/m", "property": "relaxed structure and formation energy", "method": {"name": "r²SCAN+rVV10", "program": "dft"}, "notes": ["A learned potential took the relaxation's first steps, and DFT finished it. No distortion of lower symmetry was looked for, except any that an order of spins or orbitals brings, so the crystal may be unstable against one.", "The hull is built from a list of measured and predicted phases of these elements, in the same method. Most of those were relaxed by a learned potential and then loosely by DFT, which in a few left the potential's cell as it was.", "The states at the Fermi level are averaged over about 0.1 eV.", "A label such as Sr1 counts that element's sites, in the structure's order.", "Our list of phases has no other structure of this formula, so none was compared."], "structure": {"cell": {"a": 7.305, "b": 4.426, "c": 8.343, "beta": 90.64}, "sites": [["Sr", "2e", 0.2414, 0.25, -0.0003], ["Sr", "2e", 0.2407, 0.25, 0.4968], ["Ge", "2e", 0.5732, 0.25, 0.7631], ["As", "2e", 0.9043, 0.25, 0.7489], ["P", "2e", 0.5635, 0.25, 0.2612]], "relaxed_in": "r²SCAN+rVV10", "before_relaxation": {"source": "a calculated one from the Alexandria database", "space_group": "P2_1/m", "cell": {"a": 7.401, "b": 4.462, "c": 8.425, "beta": 90.88}, "sites": [["Sr", "2e", 0.2408, 0.25, 0.0003], ["Sr", "2e", 0.2414, 0.25, 0.4944], ["Ge", "2e", 0.5725, 0.25, 0.7683], ["As", "2e", 0.9048, 0.25, 0.7489], ["P", "2e", 0.5643, 0.25, 0.2655]]}}, "values": {"formation_energy_eV_per_atom": -0.94, "energy_above_hull_meV_per_atom": 121, "cohesive_energy_eV_per_atom": 3.85, "band_gap_eV": 0.0, "states_at_fermi_level_per_eV_per_atom": 0.28, "unenhanced_sommerfeld_coefficient_mJ_per_K2_per_mol_of_atoms": 0.66, "density_g_per_cm3": 4.36, "volume_Å3_per_atom": 26.97, "magnetic_order": "none", "dimensions_of_bonding": 3, "is_polar": false, "nearest_neighbours_Å": {"Ge–As": 2.42, "Ge–P": 2.44, "Sr–P": 3.09, "Sr–Ge": 3.14}, "neighbours": {"Sr1": "3 Ge (1 at 3.14 and 2 at 3.25 Å), 3 P (1 at 3.19 and 2 at 3.43 Å) and 3 As (1 at 3.21 and 2 at 3.24 Å) [SrP₃As₃ octahedron, angles 79 to 100°]", "Sr2": "3 P (1 at 3.09 and 2 at 3.31 Å), 3 As (2 at 3.19 and 1 at 3.25 Å) and 1 Ge at 3.27 Å [SrP₃As₃ octahedron, angles 81 to 100°]", "Ge": "1 As at 2.42 Å, 2 P at 2.44 Å and 4 Sr (1 at 3.14, 2 at 3.25 and 1 at 3.27 Å) [GeAsP₂ trigonal plane]", "As": "1 Ge at 2.42 Å and 6 Sr at 3.19 to 3.25 Å", "P": "2 Ge at 2.44 Å (131° apart) and 6 Sr at 3.09 to 3.43 Å"}, "lowest_mixture_of_other_formulas": [{"formula": "Sr4GeAs4", "space_group": "P-43n", "share_of_atoms": 0.45, "formation_energy_eV_per_atom": -1.195, "structure_is_from": "the Materials Project"}, {"formula": "Sr4GeP4", "space_group": "P-43n", "share_of_atoms": 0.45, "formation_energy_eV_per_atom": -1.164, "structure_is_from": "the Materials Project"}, {"formula": "Ge", "share_of_atoms": 0.1}], "energy_above_that_mixture_meV_per_atom": 121}, "notes_on_the_results": {"notes": ["Through its 3 As and 3 P, each Sr shares faces with 2 Sr, edges with 6 Sr and 3 Ge, and corners with 12 Sr (Sr–As/P–Sr 130 to 141°) and 3 Ge. Through its 1 As and 2 P, Ge shares edges with 6 Sr, and corners with 6 Sr and 2 Ge (Ge–P–Ge 131°).", "The formation energy is relative to fcc Sr (ferromagnetic in r²SCAN+rVV10, unlike the real metal; the moments lower that metal by about 8 meV per Sr atom), diamond Ge, grey As and black P (measured enthalpies usually start from red P or else from white P, which lies higher).", "No moments survive from a start with parallel spins.", "Its electrons could fill whole bands, but these overlap the next by at least 0.70 eV."], "on_the_method": {"known_error": "On compounds with a large volume per atom in our tests, it missed measured formation enthalpies by 0.06 eV per atom and volumes by 1.7% on average. Its competing phases and elements may have used any of our builds. Put on one zero, their energies agreed within 0.13 meV per atom in nine of ten, but about one magnetic run in fifty ended in another state."}}, "run_times": {"relaxation_and_ground_state": ["The learned potential PET-MAD, first guess at the structure, which DFT may not use (10 atoms): 15 s on 4 vCPUs (Intel Xeon).", "r²SCAN+rVV10 single point, 2 runs (10 atoms): 11 s (120 k-points, light settings) and 16 s (40 k-points, spin-polarised) on 4 vCPUs (AMD EPYC).", "r²SCAN+rVV10 single point, 2 runs (10 atoms): 11 s (120 k-points, spin-polarised, light settings) and 12 s (320 k-points) on 16 vCPUs (AMD EPYC).", "r²SCAN+rVV10 relaxation, 2 runs (10 atoms, 7 steps): 19 s (144 k-points) and 25 s (320 k-points) on 16 vCPUs (AMD EPYC).", "r²SCAN+rVV10 single point with band energies (10 atoms, 168 k-points, bands at 252 k-points): 13 s on 16 vCPUs (AMD EPYC).", "Together these used 24 vCPU-minutes."]}}